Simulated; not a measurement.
{"title": "A matched pair for the selective deposition of Al: AlH₃(NMe₃), with BuSH as the inhibitor, on Cu(111) and on SiO₂", "precursor": "AlH₃(NMe₃) [trihydrido(trimethylamine)aluminium]", "inhibitor": "BuSH [butanethiol]", "co-reactant": "H₂ [hydrogen]", "series": ["Selective deposition: each precursor, after BuSH [butanethiol], on two surfaces. The first is bare Cu(111), and the second is amorphous SiO₂ with 4.1 OH per nm²"], "method": "Plane-wave PAW DFT, on periodic slabs. Learned potentials quenched any glass and proposed the poses and paths, and r²SCAN+rVV10 refined the lowest, so it gives the structures, bond lengths and charges. The other functionals' energies are single points on those structures, with hybrids only where the slab has a gap. A lower pose or path may exist, and only a few sorts of first reaction were searched. On a layer those were up to three sorts at what is left of the surface, and one attack on the inhibitor.", "known_errors": "Such calculations failed our test of whether they predict a measured selectivity. A kinetic rule, which we fixed beforehand, turned their energies into a call of growth on one surface, on the other, or with no selectivity. It was right for 22 of 50 published cases (44%), where always saying “no selectivity” is right for 25. Of the 25 selective cases it got 6 and had 3 backwards, and it called 9 of the other 25 selective. Where all the functionals agreed it was right for 19 of 38. On 24 further cases it got 11, as does that same guess. This tests the slabs, the energies and that rule together, and says nothing of any one energy's accuracy. The simpler comparisons of rates that are given here weren't tested themselves, and neither they nor the methods' agreement should be read as a forecast of whether or where a film grows. Each surface is one small, ideal patch, which is taken to stay as it is. A rate is that of the most reactive site that was found, however scarce, so a face with few such sites can seem as reactive as one with many. Steps, grain boundaries, dirt, later reactions, the precursor's decomposition in the gas and the growth of nuclei are left out, so a ratio of first steps' rates isn't a film's selectivity. This method's transition states missed our check against measurements: r²SCAN+rVV10 put 18 of 19, mostly of small molecules on silicon and metals, lower against the gas than experiments do, and was off by 0.38 eV on average (76% of their mean size, or 3.7 decades in a rate at 250 °C), and rev-vdW-DF2 by 0.30 eV (59%). A second check judged r²SCAN+rVV10's mean errors by pass marks that we fixed beforehand. Its measurements are mostly of small molecules, and its desorptions mostly of weakly bound ones, near 200 K. The 55 free-energy barriers to desorption from metals were 22% off, mostly too high, which passes, but is no better than guessing one value for all (rev-vdW-DF2 was 30% off, mostly too low, and misses). Without Au and Ag r²SCAN+rVV10's error is 32%, which would miss. The 31 on bare oxides and graphite were 18% off, which passes (rev-vdW-DF2 was 29% off, and misses). The 20 prefactors of desorption were 1.5 decades off, mostly too high, which only just passes, but is no better than guessing one value for all. The 16 free-energy barriers to a first reaction on metals were 26% off, mostly too low, which misses (rev-vdW-DF2 was 26% off, mostly too low, and misses). The 14 free-energy barriers to a layer's decomposition on metals were 51% off, mostly too high, which misses, and is no better than guessing one value for all (rev-vdW-DF2 was 50% off, and misses). The worst was four times too high, in a perfect layer that left its fragments no free site, and 3 more layers gave no value. The 10 chances that a precursor reacts at a collision were 4.2 decades off, too high in 8, which misses, and is no better than guessing one value for all (rev-vdW-DF2 was 4.0 decades off, too high in 8, and misses). About half of those references are our estimates from the dose that saturates a face, whereas the calculation is for its best site. The 12 chances that H₂ or CH₄ reacts at a collision with a metal were 1.6 decades off, too high in 12, which passes (rev-vdW-DF2 was 1.0 decades off, too high in 10, and passes). The 43 full layers' densities were 27% off, which misses. On metals the outcome was right for 42 of 43 molecules that react on heating, and 18 of 27 that leave whole, which misses. Another 5 of its slowest cases hadn't ended. No rate was checked for a precursor of Mo, Ru or Hf, on a native oxide, or for any precursor on a layer. The SiO₂ slab isn't in its lowest form. The values here count from the slab as it was prepared, unless they say otherwise.", "definitions": "Energies are electronic ones, in eV, with no zero-point term. A binding energy, a top and a reaction energy count from the surface and the molecule apart, and are negative where they lie lower. A reaction's top is its highest saddle, or what stands in for one, and its products may lie higher still. Its barrier is that top above the whole molecule's bound state, as it's given. No barrier was searched between that state and the gas or a path's start, so the desorption barrier is taken as the binding's size. A reaction's values are those of the site where its path was followed, and its product may lie lower at another. A table of the fastest reaction's rates takes each method's own fastest at each temperature. But on a layer each reaction's way in from the gas was followed too, and gives the top where it's the harder step. A layer's loss counts from the intact layer, with any co-reactant apart. It's that of one of the better-held molecules, so a weaker one may go sooner, and the last ones later. A method that has no value for it is given r²SCAN+rVV10's in the fates. Those and the uptakes are a freshly dosed layer's, before any co-reactant. A star marks what is bound to the surface, and ·H a molecule or ligand that has taken up a hydrogen.", "rates": {"about": "Rates are by transition-state theory, from each named method's energies on r²SCAN+rVV10's structures, with a value for each temperature. The spread is the range of the methods' logarithms. rev-vdW-DF2 and optB88-vdW are close kin, so their agreement shows little. Gases are ideal, with their translation, rigid rotation, symmetry number and spin. Calculated vibrations are r²SCAN+rVV10's harmonic ones, of the whole molecule and of the surface's light atoms that it engages. A small imaginary one counts as real, and any under 50 cm⁻¹ is raised to that. Estimated vibrations come from a rule of ours, which turns a gas's rigid motions into soft vibrations and is fitted to calculated ones, so their prefactors are only typical ones. On 919 calculated states, most of them outside that fit, it misses the free energy's thermal part by 12% on average (about 13-fold in a rate at 280 °C), and by far more with bulky ligands, so it's shifted to match a like calculated state where there is one. For a bulky precursor that is bonded or reacting on an insulator's layer, that shift instead comes from fits of ours to how tightly its structure is held, made on about 4,000 calculated states. With each face left out in turn, they miss those states' thermal part by 5% on average (about threefold in a rate at 250 °C). They're less sure in the most crowded states, and at a top that is no saddle. On a conductor's layer the same fits are used, and are less sure, since they were made on insulators. They're corrected there by half of their mean miss on the clean face, for that precursor or else for others. Every site is taken to cover 0.2 nm², to match the calculated one, to ignore its neighbours and to trap each molecule that strikes it while it's empty. Desorption follows from that by detailed balance. “At once” marks a constant over kT/h, about 10¹³ s⁻¹, where this theory fails and no spread is given. A reaction's rate is how fast an unreacted site is converted for good, if that were its only reaction. A product can fall back until its by-product leaves, or until a further step uses it up, which is assumed to take a second. Only the time that a site spends unreacted is counted, so a rate can exceed that step's. A reaction with no barrier, whose product lies below the bound molecule, is taken straight from the gas, with no wait as that molecule, so its rate is an upper limit. A layer's group that leaves as a molecule counts as lost only once it's in the gas. An H atom that splits off an arriving molecule on a metal is assumed not to return. The rate includes the wait for a molecule, so it can't exceed the collisions, and methods that all reach that limit may still differ on the barrier. Tunnelling, other conformers and a weakly bound molecule's free gliding are left out, so the spread isn't the whole error. These are single steps on an ideal face, and not rates of growth.", "celsius": [150, 250, 350], "pressures_Pa": {"precursor": 10, "inhibitor": 100, "co-reactant": 100}}, "surfaces": {"Cu(111)": {"is": "bare Cu(111)", "work_function_eV": {"r²SCAN+rVV10": 4.93}}, "SiO₂": {"is": "amorphous SiO₂ with 4.1 OH per nm²", "note": "This is one patch of 1.5 nm² of one glass, whose sites differ from each other and from other patches'. It has strained small rings, and hollows about 5 Å deep.", "slab's_band_edges_from_the_vacuum_eV": {"r²SCAN+rVV10": {"highest_filled": -8.15, "lowest_empty": -1.93}, "HSE06-D3(BJ)": {"highest_filled": -9.09, "lowest_empty": -1.75}}}}, "precursor_on_the_clean_surfaces": {"Cu(111)": {"cell": "0.88 nm², 64 atoms before the gas, 4×4 k-points and 510 eV", "whole_molecule": {"held_by": "3 bonds between its Al and the face's Cu and 2 bonds between its H and the face's Cu", "shortest_distances_Å": {"its Al to the face's Cu": 2.46, "its H to the face's Cu": 1.6}, "its_most_stretched_bond": "Al–H, by 11%", "bader_charge_of_the_bound_molecule_e": 0.36, "binding_energy_eV": {"r²SCAN+rVV10": -1.93, "rev-vdW-DF2": -1.48, "optB88-vdW": -1.42, "spread": "0.51 eV (26%)"}, "vibrations": "calculated", "desorption": {"log10_prefactor_per_second_at_250_C": 17.0, "log10_rate_constant_per_second": {"r²SCAN+rVV10": [-5.1, -0.8, 2.0], "rev-vdW-DF2": [0.4, 3.6, 5.7], "optB88-vdW": [1.0, 4.1, 6.2], "spread": [6.1, 4.9, 4.2]}}}, "fastest_reaction_by_r²SCAN+rVV10_at_250_C": {"equation": "AlH₃(NMe₃) → AlH₂(NMe₃)* + H*", "doubts": ["Some of these results are doubtful; see the notes after them."], "sort": "scission of its Al–H bond", "bader_charge_of_the_gas's_atoms_at_its_end_e": 0.43, "reaction_energy_eV": {"r²SCAN+rVV10": -2.16, "rev-vdW-DF2": -1.67, "optB88-vdW": -1.59, "spread": "0.57 eV (26%)"}, "vibrations": "calculated", "notes_on_the_results": {"doubts": ["No barrier was found on the path to its product, so its rate is an upper limit.", "Its reaction energy is that of a lower form of the product, to which no way was calculated."]}}, "other_reactions": [{"equation": "AlH₃(NMe₃) → AlH₃* + NMe₃*", "doubts": ["Some of these results are doubtful; see the notes after them."], "r²SCAN+rVV10": {"reaction_energy_eV": -1.72}, "notes_on_the_results": {"doubts": ["At 250 °C its product mostly falls back.", "Its saddle is very loose, or another motion's.", "Its reaction energy is that of a lower form of the product, to which no way was calculated."]}}]}, "SiO₂": {"cell": "1.45 nm², 101 atoms before the gas, 1×1 k-points and 540 eV", "whole_molecule": {"held_by": "2 dihydrogen bonds between its H and the face's H", "shortest_distances_Å": {"its H to the face's H": 1.48}, "bader_charge_of_the_bound_molecule_e": 0.13, "binding_energy_eV": {"r²SCAN+rVV10": -1.17, "rev-vdW-DF2": -1.14, "optB88-vdW": -1.37, "HSE06-D3(BJ)": -1.29, "ωB97M-V": -1.14, "spread": "0.23 eV (20%)"}, "vibrations": "calculated", "desorption": {"log10_prefactor_per_second_at_250_C": 16.8, "log10_rate_constant_per_second": {"r²SCAN+rVV10": [4.4, 6.8, 8.4], "rev-vdW-DF2": [4.8, 7.1, 8.6], "optB88-vdW": [2.0, 4.9, 6.8], "HSE06-D3(BJ)": [3.0, 5.7, 7.4], "ωB97M-V": [4.8, 7.1, 8.6], "spread": [2.8, 2.2, 1.8]}}}, "fastest_reaction_by_r²SCAN+rVV10_at_250_C": {"equation": "O–H* + AlH₃(NMe₃) → O–AlH₂(NMe₃)* + H₂", "sort": "exchange of its H with the face's O–H", "lengths_at_its_top_Å": {"O–H, parting": 1.19, "Al–H, parting": 1.77, "H–H, forming": 1.06, "Al–O, forming": 2.05}, "reaction_energy_with_the_by_product_in_the_gas_eV": {"r²SCAN+rVV10": -2.27, "rev-vdW-DF2": -2.23, "optB88-vdW": -2.45, "HSE06-D3(BJ)": -2.25, "ωB97M-V": -2.21, "spread": "0.24 eV (11%)"}, "desorption_barrier_of_the_by_product_eV": {"r²SCAN+rVV10": 0.07, "rev-vdW-DF2": 0.07, "optB88-vdW": 0.1, "HSE06-D3(BJ)": 0.09, "ωB97M-V": 0.08, "spread": "0.03 eV"}, "vibrations": "calculated", "log10_prefactor_per_second_at_250_C": 11.8}, "other_reactions": [{"equation": "AlH₃(NMe₃) → AlH₃* + NMe₃", "doubts": ["Some of these results are doubtful; see the notes after them."], "r²SCAN+rVV10": {"reaction_energy_with_the_by_product_in_the_gas_eV": 0.27}, "notes_on_the_results": {"doubts": ["Its saddle is very loose, or another motion's."]}}]}}, "inhibitor_on_the_clean_surfaces": {"Cu(111)": {"cell": "0.88 nm², 64 atoms before the gas, 4×4 k-points and 510 eV", "whole_molecule": {"held_by": "1 bond between its S and the face's Cu", "shortest_distances_Å": {"its S to the face's Cu": 2.34}, "bader_charge_of_the_bound_molecule_e": 0.05, "binding_energy_eV": {"r²SCAN+rVV10": -1.14, "rev-vdW-DF2": -0.9, "optB88-vdW": -1.0, "spread": "0.24 eV (21%)"}, "vibrations": "calculated", "desorption": {"log10_prefactor_per_second_at_250_C": 17.3, "log10_rate_constant_per_second": {"r²SCAN+rVV10": [4.6, 7.0, 8.7], "rev-vdW-DF2": [7.4, 9.3, 10.6], "optB88-vdW": [6.3, 8.4, 9.9], "spread": [2.8, 2.3, 1.9]}}}, "fastest_reaction_by_r²SCAN+rVV10_at_250_C": {"equation": "BuSH → SBu* + H*, by S–H scission", "doubts": ["Some of these results are doubtful; see the notes after them."], "sort": "scission of its S–H bond", "lengths_at_its_top_Å": {"S–H, parting": 1.67}, "bader_charge_of_the_gas's_atoms_at_its_end_e": -0.68, "vibrations": "calculated", "log10_prefactor_per_second_at_250_C": 13.1, "notes_on_the_results": {"doubts": ["Its reaction energy is that of a lower form of the product, to which no way was calculated."]}}, "other_reactions": [{"equation": "BuSH → SH* + C₄H₉*", "doubts": ["Some of these results are doubtful; see the notes after them."], "notes_on_the_results": {"doubts": ["At 250 °C its product mostly falls back.", "Its reaction energy is that of a lower form of the product, to which no way was calculated."]}}]}, "SiO₂": {"cell": "1.45 nm², 101 atoms before the gas, 1×1 k-points and 540 eV", "whole_molecule": {"held_by": "2 hydrogen bonds between its S and the face's H", "shortest_distances_Å": {"its S to the face's H": 2.17}, "bader_charge_of_the_bound_molecule_e": 0.09, "binding_energy_eV": {"r²SCAN+rVV10": -0.94, "rev-vdW-DF2": -0.9, "optB88-vdW": -1.14, "HSE06-D3(BJ)": -1.03, "ωB97M-V": -0.94, "spread": "0.24 eV (26%)"}, "vibrations": "calculated", "desorption": {"log10_prefactor_per_second_at_250_C": 17.4, "log10_rate_constant_per_second": {"r²SCAN+rVV10": [7.6, 9.5, 10.8], "rev-vdW-DF2": [8.1, 9.9, 11.1], "optB88-vdW": [5.2, 7.5, 9.1], "HSE06-D3(BJ)": [6.5, 8.6, 10.0], "ωB97M-V": [7.6, 9.5, 10.8], "spread": [2.9, 2.4, 2.0]}}}, "fastest_reaction_by_r²SCAN+rVV10_at_250_C": {"equation": "OH* + BuSH → SBu* + H₂O", "sort": "condensation of its S–H with the face's O–H group", "lengths_at_its_top_Å": {"S–H, parting": 1.68, "Si–O, parting": 1.74, "H–O, forming": 1.16, "Si–S, forming": 2.47}, "desorption_barrier_of_the_by_product_eV": {"r²SCAN+rVV10": 0.2, "rev-vdW-DF2": 0.06, "optB88-vdW": 0.13, "HSE06-D3(BJ)": 0.06, "ωB97M-V": 0.17, "spread": "0.14 eV (70%)"}, "vibrations": "calculated", "log10_prefactor_per_second_at_250_C": 11.9}, "other_reactions": [{"equation": "BuSH → SBu* + H*, by S–H scission, opening one of the face's Si–O bonds", "notes_on_the_results": {"doubts": ["At 250 °C its product mostly falls back.", "A path with a saddle 0.12 eV lower was passed over, for its poorer product or its other stages."]}}]}}, "inhibitor_layers": {"Cu(111)": {"form": "a layer of C₄H₉S from BuSH, held by S–Cu bonds (BuSH → C₄H₉S* + ½ H₂)", "molecules_in_the_cell": 9, "molecules_per_nm2": 6.1, "height_Å": 7.9, "bonds_to_the_face": {"S–Cu": {"for_each_molecule": 3.0, "mean_Å": 2.31}}, "share_of_the_face_hidden_from_above": 0.97, "widest_opening_from_above_Å": 0.4, "widest_opening_with_one_missing_Å": 2.2, "energy_of_adding_the_first_eV": {"r²SCAN+rVV10": -1.59, "rev-vdW-DF2": -1.2, "optB88-vdW": -1.23, "spread": "0.39 eV (25%)"}, "loss_by_heat": {"equation": "C₄H₉S* → C₄H₉* + S*", "doubts": ["Some of these results are doubtful; see the notes after them."], "reaction_energy_eV": {"r²SCAN+rVV10": 1.39, "rev-vdW-DF2": 1.29, "optB88-vdW": 1.25, "spread": "0.14 eV (10%)"}, "vibrations": "calculated and estimated", "log10_rate_of_crossing_its_top_per_molecule_per_second": {"r²SCAN+rVV10": [-5.1, -1.6, 0.7], "rev-vdW-DF2": [-3.7, -0.5, 1.7], "optB88-vdW": [-3.4, -0.3, 1.9], "spread": [1.7, 1.3, 1.2]}, "notes_on_the_results": {"doubts": ["By r²SCAN+rVV10 at 250 °C its product mostly falls back, so its rate of crossing is an upper limit on its decomposing by this path.", "In C₄H₉S* → C₄H₉* + S* nothing was followed to the gas. Its products lie where the path ended, which may be far above their lowest places. So the molecule may decompose nearly as fast as it crosses that top."]}}, "loss_by_H₂": {"equation": "C₄H₉S* + H₂ → BuSH + H*", "reaction_energy_with_the_by_product_in_the_gas_eV": {"r²SCAN+rVV10": 1.69, "rev-vdW-DF2": 1.47, "optB88-vdW": 1.7, "spread": "0.23 eV (14%)"}, "the_same_with_the_product_settled_to_a_lower_form_which_the_rates_do_not_use_eV": {"r²SCAN+rVV10": 1.4, "rev-vdW-DF2": 1.22, "optB88-vdW": 1.45, "spread": "0.23 eV (16%)"}, "vibrations": "calculated", "notes_on_the_results": {"doubts": ["This is of H₂'s binding. No bound state of the whole molecule was found."]}}}, "SiO₂": {"form": "a layer of C₄H₉S from BuSH, held by S–Si bonds, in place of some of the face's OH (BuSH + OH* → C₄H₉S* + H₂O)", "molecules_in_the_cell": 5, "molecules_per_nm2": 3.4, "height_Å": 3.5, "bonds_to_the_face": {"S–Si": {"for_each_molecule": 1.0, "mean_Å": 2.11}}, "share_of_the_face_hidden_from_above": 0.94, "widest_opening_from_above_Å": 1.6, "widest_opening_with_one_missing_Å": 2.4, "face's_protons_left_in_the_cell": {"O–H": 1}, "energy_of_adding_the_first_eV": {"r²SCAN+rVV10": 0.24, "rev-vdW-DF2": 0.19, "optB88-vdW": 0.06, "HSE06-D3(BJ)": 0.06, "ωB97M-V": 0.2, "spread": "0.18 eV (75%)"}, "notes_on_the_results": {"doubts": ["By r²SCAN+rVV10 this form wouldn't be taken up in 100 s at 100 Pa and then stay for a second, between 100 and 300 °C, so the layer may not form.", "At 200 °C, with the inhibitor at 100 Pa and what it gives off at 0.1 Pa, this layer's free energy is about 1.7 eV a cell above that of the clean face, by r²SCAN+rVV10 and a lone molecule's thermal terms. So it would fill only with more of the inhibitor, or less of that gas."]}}}, "precursor_on_a_full_layer": {"Cu(111)": {"note": "These take the layer as given, though r²SCAN+rVV10 doesn't show it to stay at 350 °C.", "cell": "1.48 nm², with 234 atoms in the slab and its layer, 2×2 k-points and a cutoff of 510 eV", "whole_molecule": {"held_by": "no bond or hydrogen bond, going by distances", "shortest_distances_Å": {"its H to an inhibitor's H": 2.35}, "height_of_its_Al_above_the_undisturbed_layer's_highest_heavy_atom_Å": 3.7, "bader_charge_of_the_bound_molecule_e": 0.01, "binding_energy_eV": {"r²SCAN+rVV10": -0.25, "rev-vdW-DF2": -0.26, "optB88-vdW": -0.4, "spread": "0.15 eV (60%)"}, "vibrations": "estimated", "desorption": {"log10_rate_constant_per_second": {"r²SCAN+rVV10": ["at once", "at once", "at once"], "rev-vdW-DF2": ["at once", "at once", "at once"], "optB88-vdW": ["at once", "at once", "at once"]}}}, "fastest_reaction_by_r²SCAN+rVV10_at_250_C": {"equation": "AlH₃(NMe₃) → AlH₃* + NMe₃*, where the product has changes beyond this equation (2 H parted from the Al)", "doubts": ["Its way in between the inhibitors wasn't followed all the way from the gas, and may have a higher point.", "Some of these results are doubtful; see the notes after them."], "sort": "scission of its Al–NMe₃ bond", "lengths_at_its_top_Å": {"Al–N, parting": 2.52}, "vibrations": "estimated", "log10_prefactor_per_second_at_250_C": 9.2, "notes_on_the_results": {"doubts": ["Its saddle wasn't followed down to the reactants and the products.", "The search moved inhibitors by up to 1.6 Å across the face, and the energies include that. No barrier to those moves was calculated, so the layer may block more than this shows.", "Other bonds changed too, or an inhibitor was pushed up, and the energies include that."]}}, "other_reactions": [{"equation": "[C₄H₉S]* + AlH₃(NMe₃) → [C₄H₉S]AlH₃* + NMe₃, where the inhibitor's group is in square brackets", "doubts": ["Its way in between the inhibitors wasn't followed all the way from the gas, and may have a higher point."], "r²SCAN+rVV10": {"reaction_energy_with_the_by_product_in_the_gas_eV": 1.8}}]}, "SiO₂": "It wasn't calculated, since this layer isn't shown to stay at any of these temperatures, by any of the methods."}, "precursor_on_a_layer_with_one_molecule_missing": {"SiO₂": "It wasn't calculated, since this layer isn't shown to stay at any of these temperatures, by any of the methods."}, "comparison": {"about": "These are calculated steps on ideal slabs, and no forecast of whether or where a film grows, even where the methods agree. A rule that we built on such steps called 22 of 50 published cases of selective deposition rightly (44%), where always saying “no selectivity” gets 25. What follows comes from the same states as the rates above. The precursor's uptake is how often an empty site gains it for at least a second. Where the bound molecule stays that long, every collision is assumed to count, less any that a calculated saddle before that state turns back. Otherwise it's the collisions times the chance of its likeliest reaction that leaves its central atom there. It has a range where a product can fall back or carry that atom off, or where the whole molecule, if it ignored its neighbours, would fill most sites but leaves within a second, as the further step that uses that state up takes a second or no time. Where r²SCAN+rVV10 has a by-product leave within that second, its calculated exit is the further step, and gives no range. By our own criterion the inhibitor stays where a lone molecule takes the layer's form within 100 s at 100 Pa, and then can't return to the gas within a second. A form that loses an H to a metal, or an acidic one to a bare metallic nitride's N or a metal's adsorbed O (whose hop to the metal is assumed), stays instead unless it's over 0.2 eV uphill in free energy, with that H adsorbed or gone as H₂ at 0.1 Pa, and always where we lack the H's energy. The layer is then taken to be complete, unless heat removes one of its molecules, or takes one over the top of a scission on a metal (other than a β hydrogen's), within a second, which may only thin it, and the precursor then has no rate. Nor has it where a form that wouldn't last crosses such a top, or loses one of two fragments other than H, sooner than it returns to the gas. Otherwise, where no form stays the surface is taken to be clean, though a few molecules may still break there, and where only another form does, whose layer wasn't calculated, the precursor has no rate. A layer is full by our own cut-off on what a further molecule gains, and a missing molecule's site is as it was before the inhibitor came. Further bonds, cross-links and reactions of a molecule's leftover ligands are left out, and only a few sorts of loss were searched. A form that has given off a by-product is assumed not to return, though on a hydroxylated oxide it might, by taking a neighbouring OH's proton.", "the_inhibitor's_fate": {"Cu(111)": {"r²SCAN+rVV10": ["stays", "stays", "may decompose"], "rev-vdW-DF2": ["stays", "stays", "may decompose"], "optB88-vdW": ["stays", "stays", "thins or decomposes"]}, "SiO₂": {"r²SCAN+rVV10": ["reacts too slowly to stay", "reacts too slowly to stay", "reacts too slowly to stay"], "rev-vdW-DF2": ["reacts too slowly to stay", "reacts too slowly to stay", "reacts too slowly to stay"], "optB88-vdW": ["reacts too slowly to stay", "reacts too slowly to stay", "reacts too slowly to stay"], "HSE06-D3(BJ)": ["reacts too slowly to stay", "reacts too slowly to stay", "reacts too slowly to stay"], "ωB97M-V": ["reacts too slowly to stay", "reacts too slowly to stay", "reacts too slowly to stay"]}}, "log10_of_the_precursor's_uptake_on_Cu(111)_over_that_on_SiO₂": {"without the inhibitor": {"r²SCAN+rVV10": [0.0, 0.0, 0.1], "rev-vdW-DF2": [0.0, 0.0, 0.2], "optB88-vdW": [0.0, 0.0, 0.0], "spread": [0.0, 0.0, 0.2]}}, "at_250_C": {"the inhibitor": "By r²SCAN+rVV10, on Cu(111) the inhibitor stays, and on SiO₂ it reacts too slowly to stay. On Cu(111) heat breaks up a better-held molecule of the layer in very roughly 10^2 s (C₄H₉S* → C₄H₉* + S*, +1.4 eV), though its fragments lie so high, where its path ended, that they would nearly always rejoin. What that leaves can differ from the calculated gap.", "without the inhibitor": "By r²SCAN+rVV10, on Cu(111) the precursor binds by 1.9 eV and stays, and is assumed to be taken up at every collision, which is an upper limit, as any barrier on its way in is left out. On SiO₂ the precursor is taken up by reacting (O–H* + AlH₃(NMe₃) → O–AlH₂(NMe₃)* + H₂), at about 10^4 s⁻¹. Its calculated uptake is within tenfold on the two by all 3 methods. It's over 1 s⁻¹ on both by all 3 methods."}}}